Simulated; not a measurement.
{"formula": "Tl2Cu2NiF6", "space_group": "C2/m", "property": "magnetic ground state among collinear orders", "method": {"name": "r²SCAN+U (U = 2.4 eV on Ni)", "program": "dft", "known_error": "On oxides and halides with a U in our tests, it told rightly whether a magnet has a net moment or is an antiferromagnet in 158 of 184, missed measured ordered moments by 0.3 μB on average, and gave an order to 10 of 11 that really have none. Its competing phases and elements may have used any of our builds. Put on one zero, their energies agreed within 0.13 meV per atom in nine of ten, but about one magnetic run in fifty ended in another state."}, "notes": ["The moments are spins alone, and a site's is that within a sphere whose radius is about 0.4 of its atom's shortest bond.", "The values with spin–orbit coupling rest on a further run, with no atom moved and the spins started along c. All the others leave it out.", "In our tests on five chlorides and bromides, the gap in r²SCAN with a U was up to 1.5 eV too narrow. We have tested no fluoride, whose gap may be several eV too narrow.", "With spin–orbit coupling a gap in r²SCAN+U is usually too narrow, so it needn't be nearer the real one than the gap without."], "caution": "Some of these results are doubtful; see the notes after them.", "structure": {"cell": {"a": 10.638, "b": 5.721, "c": 6.6, "beta": 125.24}, "sites": [["Tl", "4i", 0.2333, 0, 0.7794], ["Cu", "4i", 0.4025, 0, 0.5597], ["Ni", "2a", 0, 0, 0], ["F", "4i", 0.2318, 0, 0.2233], ["F", "8j", 0.0254, 0.2486, 0.8115]], "relaxed_in": "r²SCAN+U (U = 2.4 eV on Ni)", "starting_structure": "a calculated one from the Alexandria database"}, "values": {"magnetic_order": "antiferromagnetic", "kind_of_order_is_decided_in_this_method": true, "net_moment_μB_per_formula_unit": 0.0, "site_moments_μB": {"Ni": [1.74, -1.74]}, "with_spin_orbit": {"sizes_of_spin_moments_μB": {"Ni": 1.74}}, "without_it_on_the_same_k_points": {"sizes_of_spin_moments_μB": {"Ni": 1.74}}, "list_of_orders": [{"order": "the ground state's order (spins opposed in all of the Ni–Ni pairs at 5.72 Å, half at 6.04 Å, half at 6.29 Å and all at 6.60 Å)", "energy_meV_per_magnetic_atom": -2.6}, {"order": "spins opposed in all of the Ni–Ni pairs at 5.72 Å, half at 6.04 Å, half at 6.29 Å and none at 6.60 Å", "energy_meV_per_magnetic_atom": -2.6}, {"order": "spins opposed in none of the Ni–Ni pairs at 5.72 Å, all at 6.04 Å, all at 6.29 Å and none at 6.60 Å", "energy_meV_per_magnetic_atom": -1.8}, {"order": "spins opposed in none of the Ni–Ni pairs at 5.72 Å, all at 6.04 Å, none at 6.29 Å and all at 6.60 Å", "energy_meV_per_magnetic_atom": -1.7}, {"order": "parallel spins", "energy_meV_per_magnetic_atom": 0}]}, "ground_state": {"method": "r²SCAN+U", "program": "dft", "energy_above_hull_meV_per_atom": 120}, "notes_on_the_results": {"notes": ["By their coarse meshes of k-points, the list's energies can be several meV off.", "Spins are opposed in all of the Ni–Ni pairs at 5.72 Å and in half at 6.04 Å. The spins form alternating (1 1 −1) layers, 4.3 Å apart.", "This is the lowest state found from seven collinear starts. The list's distances and energies, per Ni, are from rougher runs with fewer k-points, on the structure relaxed from parallel spins. With the full k-points, and relaxed only where that promised a gain, this state lies 2.6 meV per Ni below parallel spins. Relaxing this order promised next to no gain, so its structure is the one to which the parallel start relaxed. The list leaves out further states, from −1.0 up."]}}